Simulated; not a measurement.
{"formula": "Y3AuAl3Sn2", "space_group": "P-62m", "property": "plasma frequency and Fermi velocity", "method": {"name": "r²SCAN", "program": "The DFT code and BoltzTraP2 26.3.1", "known_error": "In our tests on 28 metals, its plasma frequencies missed the measured ones by 13% in the median and were mostly too high, most of all in the magnets Fe and FeSn, at 1.7 and 2.6 times the measured."}, "notes": ["BoltzTraP2 interpolated the bands from 96 irreducible k-points. The sums over the Fermi surface are at 300 K, without spin–orbit coupling. The plasma frequency is Drude's, unscreened. All electrons are taken to have one mean free path λ, which isn't calculated. Correlations that make electrons heavier are left out."], "structure": {"cell": {"a": 7.323, "c": 4.351}, "sites": [["Y", "3f", 0.3995, 0, 0], ["Au", "1a", 0, 0, 0], ["Al", "3g", 0.7744, 0, 0.5], ["Sn", "2d", "1/3", "2/3", 0.5]], "relaxed_in": "r²SCAN", "starting_structure": "a calculated one from the Alexandria database"}, "values": {"plasma_frequency_eV": 3.56, "rms_fermi_velocity_1e5_m_per_s": 5.04, "resistivity_times_mean_free_path_1e-16_ohm_m2": 20.4, "lowest_plasma_frequency_eV": 2.86, "highest_plasma_frequency_eV": 3.87, "resistivity_times_mean_free_path_along_best_axis_1e-16_ohm_m2": 17.6, "resistivity_times_mean_free_path_along_worst_axis_1e-16_ohm_m2": 29.8}, "ground_state": {"method": "r²SCAN", "program": "dft", "energy_above_hull_meV_per_atom": 42, "magnetic_order": "none"}, "notes_on_the_results": {"notes": ["The plasma frequency is 3.87 eV in the ab plane and 2.86 along c, with a root mean square of 3.56. On their own k-mesh, these sums have 0.43 states per eV and atom at the Fermi level.", "The resistivity times λ is 17.6 × 10⁻¹⁶ Ω m² in the ab plane and 29.8 along c, with a harmonic mean of 20.4."]}, "run_times": {"this_property": ["r²SCAN single point with band energies, 2 runs (9 atoms, 243 k-points): 16 s (bands at 48 k-points) and 22 s (bands at 96 k-points) on 4 vCPUs (AMD EPYC).", "r²SCAN single point with band energies (9 atoms, 243 k-points, bands at 320 k-points): 22 s on 16 vCPUs (Intel Xeon).", "BoltzTraP2, band interpolation and Boltzmann transport, 2 runs (9 atoms, 3 bands): 4 s (48 irreducible k-points) and 5 s (96 irreducible k-points) on 4 vCPUs (Intel Xeon).", "Together these used 9.0 vCPU-minutes."]}}